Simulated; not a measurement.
{"formula": "PbCd2ZnF8", "space_group": "P2/m", "property": "relaxed structure and formation energy", "method": {"name": "r²SCAN", "program": "dft", "known_error": "On oxides and halides in our tests, it missed measured formation enthalpies by 0.07 eV per atom and volumes by 1% on average. Its competing phases and elements may have used any of our builds. Put on one zero, their energies agreed within 0.13 meV per atom in nine of ten, but about one magnetic run in fifty ended in another state."}, "notes": ["The values with spin–orbit coupling rest on a further run, with no atom moved. All the others leave it out. In our tests on four compounds of Pb, formation energies lay 0.12 eV per atom below measured enthalpies on average without the coupling, and 0.03 below with it.", "The hull is built from a list of measured and predicted phases of these elements, in the same method. Most of those were relaxed by a learned potential and then loosely by DFT, which in a few left the potential's cell as it was.", "Without spin–orbit coupling, which lowers free atoms of Tl, Pb, Bi and Po, the cohesive energy is too high.", "A label such as F1 counts that element's sites, in the structure's order.", "The formation energy is relative to fcc Pb, hcp Cd, hcp Zn and F₂ molecules.", "Our list of phases has no other structure of this formula, so none was compared.", "Without spin–orbit coupling, the gap in r²SCAN of a halide of Tl or Pb is typically about 10% too narrow.", "With spin–orbit coupling a gap in r²SCAN is usually too narrow, so it needn't be nearer the real one than the gap without."], "values": {"formation_energy_eV_per_atom": -2.474, "energy_above_hull_meV_per_atom": 64, "cohesive_energy_eV_per_atom": 3.6, "band_gap_eV": 3.95, "gap_is_direct": false, "least_direct_gap_eV": 4.25, "density_g_per_cm3": 5.95, "volume_Å3_per_atom": 15.1, "magnetic_order": "none", "formation_energy_with_spin_orbit_eV_per_atom": -2.441, "band_gap_with_spin_orbit_eV": 3.78, "least_direct_gap_with_spin_orbit_eV": 4.09, "dimensions_of_bonding": 3, "is_polar": false, "nearest_neighbours_Å": {"Zn–F": 2.03, "Cd–F": 2.21, "Pb–F": 2.39}, "neighbours": {"Pb": "6 F (2 at 2.39 and 4 at 2.45 Å) [PbF₆ octahedron, angles 68 to 112°]", "Cd": "6 F (2 at 2.21, 2 at 2.26 and 2 at 2.27 Å) [CdF₆ octahedron, angles 69 to 103°]", "Zn": "6 F (4 at 2.03 and 2 at 2.08 Å) [ZnF₆ octahedron, angles 85 to 95°]", "F1": "2 Cd at 2.27 Å and 1 Pb at 2.39 Å", "F2": "1 Zn at 2.08 Å and 2 Cd at 2.26 Å", "F3": "1 Zn at 2.03 Å, 1 Cd at 2.21 Å and 1 Pb at 2.45 Å"}, "shortest_distances_of_other_pairs_Å": {"Cd–Cd": 3.3, "Pb–Zn": 3.52, "Cd–Zn": 3.93}, "lowest_mixture_of_other_formulas": [{"formula": "CdF2", "space_group": "Fm-3m", "share_of_atoms": 0.5, "formation_energy_eV_per_atom": -2.495, "structure_is_from": "the Materials Project"}, {"formula": "Pb2ZnF6", "space_group": "P4_2/ncm", "share_of_atoms": 0.375, "formation_energy_eV_per_atom": -2.576, "structure_is_from": "the Materials Project"}, {"formula": "ZnF2", "space_group": "P4_2/mnm", "share_of_atoms": 0.125, "formation_energy_eV_per_atom": -2.591, "structure_is_from": "the Materials Project"}], "energy_above_that_mixture_meV_per_atom": 64}, "structure": {"cell": {"a": 5.031, "b": 7.047, "c": 5.112, "beta": 90.72}, "sites": [["Pb", "1a", 0, 0, 0], ["Cd", "2l", 0.5, 0.2659, 0.5], ["Zn", "1b", 0, 0.5, 0], ["F", "2m", 0.3717, 0, 0.7146], ["F", "2n", 0.3089, 0.5, 0.733], ["F", "4o", 0.167, 0.2876, 0.2148]], "relaxed_in": "r²SCAN", "before_relaxation": {"source": "a calculated one from the Alexandria database", "space_group": "P2/m", "cell": {"a": 4.706, "b": 7.27, "c": 5.375, "beta": 90.11}, "sites": [["Pb", "1a", 0, 0, 0], ["Cd", "2l", 0.5, 0.2646, 0.5], ["Zn", "1b", 0, 0.5, 0], ["F", "2m", 0.4075, 0, 0.7271], ["F", "2n", 0.3336, 0.5, 0.7423], ["F", "4o", 0.1428, 0.2839, 0.2235]]}}, "notes_on_the_results": {"notes": ["DFT reaches this structure both by itself and after a learned potential has taken the relaxation's first steps. No distortion of lower symmetry was looked for, except any that an order of spins or orbitals brings, so the crystal may be unstable against one.", "Through its 6 F, Pb shares edges with 2 Zn, and corners with 8 Cd. Through its 6 F, Cd shares edges with 2 Cd, and corners with 4 Pb and 4 Zn. Through its 6 F, Zn shares edges with 2 Pb, and corners with 8 Cd.", "No moments survive from a start with parallel spins.", "The band gap is indirect, from the zone-boundary point k = (0.5, 0.5, 0) to the zone-boundary point k = (0, 0, 0.5). The least direct gap lies at the zone-boundary point k = (0, 0, 0.5). Here k is in the reciprocal axes of the conventional cell."]}, "run_times": {"relaxation_and_ground_state": ["The learned potential PET-MAD, first guess at the structure, which DFT may not use (12 atoms): 12 s on 4 vCPUs (Intel Xeon).", "r²SCAN single point, 4 runs (12 atoms): from 9 s (36 k-points) to 34 s (216 k-points) on 4 vCPUs (Intel Xeon), summing to 78 s.", "r²SCAN relaxation, 2 runs (12 atoms): 19 s (36 k-points, 6 steps) and 20 s (60 k-points, 5 steps) on 4 vCPUs (Intel Xeon).", "r²SCAN single point with band energies, 2 runs (12 atoms, 60 k-points): 10 s (bands at 10 k-points) and 25 s (bands at 87 k-points) on 4 vCPUs (Intel Xeon).", "r²SCAN+SOC single point with band energies, 2 runs (12 atoms, 36 k-points): 9 s (bands at 13 k-points) and 14 s (with a search for the band edges over many further k-points) on 16 vCPUs (Intel Xeon).", "Together these used 17 vCPU-minutes."]}}